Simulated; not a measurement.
{"formula": "PbC12N4H10Br2", "space_group": "P-1", "property": "point defect", "of": {"defect": "S on N's site", "site": ["N", "2i", 0.4851, 0.5581, 0.4728]}, "method": {"name": "r²SCAN+rVV10 supercell at one k-point, searched from several starting structures in PBEsol, relaxed in VASP, given its energies by single points in our DFT code, corrected for its size, and set against HSE06's band edges", "program": "VASP 6.6.1 for the supercells' structures, with our DFT code for their energies, our DFT code for the band edges and the permittivity, and pydefect 0.10.1 for the correction", "known_error": "Twenty donors' levels were 0.15 eV from measured ones on average, but the seven deeper than 0.1 eV were 0.4 off and the worst 1.4; formation energies were 0.5 eV off for Schottky and Frenkel pairs, nearly all in halides, and a like calculation of neutral oxygen vacancies was 0.8 eV off. All those tests but the oxygen vacancies' had VASP's energies for the supercells, and not our DFT code's. The cells weren't relaxed again in our DFT code, which would usually change the energies only slightly. A capture's relaxation and emission peak are more sensitive to that."}, "notes": ["Charges from +1 to −1 were calculated, in a supercell of 87 atoms whose images lie 10.3 Å apart. There, at one mean-value k-point, away from Γ, VASP relaxed twelve defect structures with PBEsol, and then, with r²SCAN+rVV10, the best at each charge that the defect held. A relaxation stops, often at its first step in the second functional, once it is predicted to gain under 4 meV more in the first or 8 meV in the second, and that gain is counted. One that runs out of steps may have up to 50 meV left. The size correction (after Kumagai and Oba) uses a static permittivity of 4.2 to 9.0 by axis. Of two sites it is on the one that is lowest at a charge of +1, by 0.66 eV in PBEsol. Its other charges were started only there, and on another site its levels may differ.", "Only the nearest neighbours are listed, so longer bonds may be left out. In such a compound of Pb, HSE06's gap may be too wide as well as too narrow, and the levels' depths err with it. The edges' error also passes into the formation energies of charged states, and of those with a shallow or localised carrier."], "caution": "Some of these results are doubtful; see the notes after them.", "structure": {"cell": {"a": 4.106, "b": 9.303, "c": 10.614, "alpha": 108.6, "beta": 94.8, "gamma": 91.84}, "sites": [["Pb", "1a", 0, 0, 0], ["C", "2i", 0.0389, 0.4074, 0.8062], ["C", "2i", 0.0929, 0.3061, 0.876], ["C", "2i", 0.1729, 0.6383, 0.3114], ["C", "2i", 0.2418, 0.5304, 0.3823], ["C", "2i", 0.2452, 0.8805, 0.2795], ["C", "2i", 0.3155, 0.7867, 0.3551], ["N", "2i", 0.0463, 0.8351, 0.1653], ["N", "2i", 0.4851, 0.5581, 0.4728], ["H", "2i", 0.088, 0.425, 0.3542], ["H", "2i", 0.1579, 0.5209, 0.8421], ["H", "2i", 0.2541, 0.3376, 0.9684], ["H", "2i", 0.3534, 0.9959, 0.3086], ["H", "2i", 0.4804, 0.8258, 0.446], ["Br", "2i", 0.4489, 0.7902, 0.8299]], "relaxed_in": "r²SCAN+rVV10", "starting_structure": "a measured one from the Crystallography Open Database"}, "values": {"host_band_gap_eV": 2.5, "stable_charges": [1, 0], "further_charges_may_be_stable": true, "transition_levels": [{"charges": "+1/0", "above_valence_band_eV": 0.69, "below_conduction_band_eV": 1.81}], "formation_energy_with_fermi_level_at_valence_band_top_eV": {"+1": 0.74, "0": 1.42}, "formation_energy_with_fermi_level_in_mid_gap_eV": 1.42, "growth_for_these_energies": {"chemical_potentials_from_elements_at_0_K_eV": {"S": -1.34, "N": -0.14}, "in_equilibrium_with": ["the phases into which the crystal would decompose, in its place", "elemental C", "elemental Pb", "solid NH₃ from the Materials Project", "solid C₃H₆N₆", "solid PbS from the Materials Project"]}, "unpaired_electrons": {"+1": 0, "0": 1}, "capture_of_a_carrier": {"charge_before": 1, "captures": "electron", "zero_phonon_line_eV": 1.81, "relaxation_energy_eV": 0.36, "mean_phonon_energy_meV": 91, "huang_rhys_factor": null, "classical_barrier_to_nonradiative_capture_eV": null, "emission_peak_if_radiative_eV": 1.45, "emission_width_at_300_K_eV": null}}, "ground_state": {"method": "r²SCAN+rVV10", "program": "our DFT code", "energy_above_hull_meV_per_atom": 253, "magnetic_order": "none"}, "notes_on_the_results": {"notes": ["Aligned by the mean electrostatic potential, HSE06's valence-band top lies 0.35 eV below r²SCAN+rVV10's, and its conduction-band bottom 0.39 eV above r²SCAN+rVV10's, whose gap is 1.76 eV with the supercell's settings. These values leave out spin–orbit coupling, which narrows the ground state's gap by 0.03 eV. Unless it is said below, a deep level stays put while those edges move, so its depth changes by that edge's shift.", "The formation energies and levels are from single points in our DFT code with r²SCAN+rVV10, at the same k-point, on the structures that VASP relaxed: the perfect cell's and the defect's at charges of +1, 0 and −1. The elements' energies are our DFT code's too, as the chemical potentials are. The structures, the spins, the orbitals that decide which states count and the relaxation that follows a capture are VASP's. So are r²SCAN's own gap and band edges above.", "It isn't clear whether one of its orbitals shifts with a band edge from r²SCAN to HSE06, which leaves its acceptor level (between 2.14 and 2.50 eV above the valence-band top) unsettled.", "At a charge of +1, it has 1 C at 1.63 Å and 1 N at 1.65 Å, where N had 1 C at 1.29 Å and 1 N at 1.38 Å, and lies 0.4 Å off the site. At a charge of 0, with one unpaired electron, it has 1 N at 1.65 Å and 1 C at 1.68 Å, where N had 1 C at 1.29 Å and 1 N at 1.38 Å, and lies 0.6 Å off the site, and 2 H atoms have moved 0.7 to 0.8 Å off their sites.", "By these energies the crystal can't form from Br₂, H₂ and N₂ at 1000 K and 1 bar (−1.08 eV for Br, −0.71 eV for H and −1.03 eV for N), so, of the growths that its competing phases allow, the one that needs the least of those gases is taken, whether or not it is the best. These energies put the crystal 253 meV per atom above its competing phases of other formulas, so it is taken as level with them, which narrows the chemical potentials' range or fixes them.", "At a charge of +1 the defect can capture an electron from the conduction-band bottom, which frees 1.81 eV. The atoms then move, by 4.5 amu^½ Å in mass-weighted distance, and give 0.36 eV to phonons, so the emission peaks at 1.45 eV. Of that relaxation, 0.20 eV is the correction for the cell's size, mostly for the ions' polarisation beyond it. The motion and its forces are only those within the cell. By the forces that set off that motion, the phonons' mean energy is 91 meV. The band's width isn't given, since that one phonon energy would overstate it. The classical barrier to capture and the Huang–Rhys factor are too sensitive to the small forces that were left on the initial structure to be given. Any error in HSE06's gap passes into these energies. Stiff modes rule the phonons' mean energy, and far softer ones the atoms' motion, so a Huang–Rhys factor made from that energy couldn't be trusted. In our tests in GaN, this method's emission peaks were 0.15 to 0.9 eV too low.", "At a charge of −1 the extra electrons spread widely from each of the search's usual starting structures that settled in PBEsol, whose conduction band lies too low. A DX centre isn't ruled out.", "These numbers aren't settled, and are only for information. With the Fermi level at the valence-band top, the formation energy came out at 4.33 eV at a charge of −1.", "No growth is in equilibrium with so unstable a crystal. Its own atoms' chemical potentials are on average 0.25 eV higher than those that are used, and one element's may be many times that, which would shift the formation energies, but not the levels. The supercell's shape and volume were held, and the strain around this S reaches its images, so the formation energies may be too high or too low.", "The remaining notes are on the crystal's structure and ground state.", "Spin–orbit coupling narrows the gap in r²SCAN+rVV10 little, if at all. In our tests on such compounds of Pb, Bi or Po, that gap was typically 20 to 30% narrower than HSE06's, which may itself be too wide."]}, "run_times": {"this_property": ["Our DFT code, r²SCAN single point, 2 runs (29 atoms): 8 s (30 k-points) and 11 s (120 k-points) on 16 vCPUs (AMD EPYC).", "Our DFT code, r²SCAN single point with band energies, 3 runs (29 atoms, 30 k-points): from 6 s (bands at 23 k-points) to 15 s (bands at 15 k-points) on 16 vCPUs, summing to 33 s.", "Our DFT code, HSE06 single point with band energies (29 atoms, 30 k-points, bands at 3 k-points): 6.4 min on 16 vCPUs (Intel Xeon).", "Our DFT code, r²SCAN single point with band energies (29 atoms, 63 k-points, bands at 4 k-points): 8 s on 16 vCPUs (AMD EPYC).", "Our DFT code, r²SCAN DFPT Γ-point phonons, permittivity and Born charges with their ground state (29 atoms, 48 k-points, further k-points of its own for the field's response): 1.9 min on 16 vCPUs (Intel Xeon).", "pydefect, finite-size charge corrections, 12 runs: 2 to 4 s each on 4 vCPUs (AMD EPYC), summing to 31 s.", "Our DFT code, r²SCAN+rVV10 single point, 4 runs (87 atoms, 1 k-point): from 27 s to 53 s (spin-polarised) on 4 vCPUs (Intel Xeon), summing to 2.2 min.", "Our DFT code, r²SCAN+rVV10 single point with band energies (29 atoms, 63 k-points, bands at 4 k-points): 26 s on 4 vCPUs (Intel Xeon).", "Its runs, timed or not, include those on the perfect crystal, and any on an element, but not those behind its hull of competing phases."]}}